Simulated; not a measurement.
{"formula": "V2Pd8As", "space_group": "Immm", "property": "electric field gradients and quadrupole couplings", "method": {"name": "r²SCAN", "program": "dft", "known_error": "In our tests on 74 crystals, none a known magnet or with a U, 83 quadrupole couplings lay typically 10% from the measured ones, but small ones can be far off, and in four salts with nearly degenerate d orbitals Fe's Mössbauer splittings were mostly 1.6 to 3 times too large."}, "notes": ["The gradients are for atoms at rest. Vzz is the tensor's principal value of largest size. A coupling is the size of eQVzz/h, for the isotope's tabulated quadrupole moment Q (Stone, IAEA, INDC(NDS)-0833, 2021). A site's number counts its element's sites in the structure's order.", "The gradients are those of the magnetic state, whose order, uneven filling of the orbitals or slight distortion can give a site a gradient or an asymmetry that the structure's symmetry forbids. Where it makes a site's atoms differ, the largest is given. An NQR line leaves out the hyperfine field of that order, which would split it.", "The remaining notes are on the crystal's structure and ground state.", "A non-collinear magnetic order, of which none was calculated, may be lower.", "r²SCAN can give a metal moments that are too large, or that the real one lacks, and can choose the wrong order."], "caution": "Some of these results are doubtful; see the notes after them.", "values": {"sites": {"V": {"Vzz_1e21_V_per_m2": -2.4, "asymmetry": 0.37, "isotope": "51V", "quadrupole_coupling_size_MHz": 3.02, "highest_NQR_line_MHz": 0.638}, "Pd1": {"Vzz_1e21_V_per_m2": null}, "Pd2": {"Vzz_1e21_V_per_m2": null}, "Pd3": {"Vzz_1e21_V_per_m2": null}, "As": {"Vzz_1e21_V_per_m2": 9.9, "asymmetry": 0.7, "Vzz_axis": "along a", "isotope": "75As", "quadrupole_coupling_size_MHz": 74.4, "highest_NQR_line_MHz": 40.1}}}, "structure": {"cell": {"a": 4.468, "b": 5.592, "c": 13.424}, "sites": [["V", "4i", 0, 0, 0.1901], ["Pd", "4g", 0, 0.2444, 0], ["Pd", "4j", 0.5, 0, 0.3127], ["Pd", "8l", 0, 0.2624, 0.3615], ["As", "2c", 0.5, 0.5, 0]], "relaxed_in": "r²SCAN", "starting_structure": "a calculated one from the Alexandria database"}, "ground_state": {"method": "r²SCAN", "program": "dft", "energy_above_hull_meV_per_atom": 58, "magnetic_order": "antiferromagnetic"}, "notes_on_the_results": {"notes": ["In 10²¹ V/m², Vzz comes out as +1.24 (asymmetry 0.46) at Pd1, +4.61 (asymmetry 0.54) at Pd2 and +2.8 (asymmetry 0.41) at Pd3. That isn't given as a value, since it's what is left of large parts that cancel, on which our codes have disagreed.", "By Löwdin's projections, As's p orbital along the axis of Vzz holds 1.16 electrons, and the two across it 1.18 each on average. These counts move charge from anions to cations, so they compare only between sites with like neighbours, and to about 0.03 electron. In our tests an imbalance of under 0.2 electron followed the gradient poorly.", "At V, a coarser mesh of k-points may change the gradient by up to a quarter, or by 0.04 × 10²¹ V/m² where it is small.", "The remaining notes are on the crystal's structure and ground state.", "The crystal's relaxation moved far from the starting structure.", "The crystal's relaxation began in space group C2/m with 11 atoms in the primitive cell, and ended within 0.03 Å of the higher symmetry of space group Immm."]}, "run_times": {"this_property": ["r²SCAN single point with electric field gradients, with its SCF unconverged, 2 runs (22 atoms, spin-polarised): 21 min (270 k-points) and 27 min (560 k-points) on 16 vCPUs (Intel Xeon).", "r²SCAN single point with electric field gradients, 2 runs (22 atoms, spin-polarised): 4.5 min (270 k-points) and 12 min (560 k-points) on 16 vCPUs (Intel Xeon).", "r²SCAN single point, with its SCF unconverged (22 atoms, 288 k-points, spin-polarised): 24 min on 16 vCPUs (Intel Xeon).", "r²SCAN single point (22 atoms, 288 k-points, spin-polarised): 17 min on 32 vCPUs (Intel Xeon).", "Together these used 33 vCPU-hours."]}}